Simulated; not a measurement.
{"formula": "ScAl", "space_group": "Pm-3m", "property": "electron–phonon coupling and superconductivity", "method": {"name": "Harmonic phonons and their coupling to the electrons by linear response in r²SCAN, without spin–orbit coupling, and then the isotropic Eliashberg equations, with an assumed μ* of 0.13, the conventional value (arXiv:cond-mat/9604124), which we take at the phonons' root mean square energy", "program": "dft", "known_error": "In our tests on 39 superconductors it gave 0.3 to 5.5 times the measured transition temperature, and typically 1.3 times, on 20 its λ was typically 1.5 times the value inferred from experiment, and a few metals that hardly superconduct, or don't, got transitions of up to 12 K."}, "notes": ["The mesh of phonons stands for a supercell 14 Å wide. The electrons' smearing of 0.4 eV, with which the phonons were calculated, can hide a weak charge-density wave. For the sums over the Fermi surface, the phonons and their coupling were interpolated onto a much denser mesh.", "With an eighth of the points on the mesh for the Fermi surface, λ comes out within 1%. The full mesh's density of states is within 3% of the converged one. The phonons' own mesh wasn't refined. At q = (0.5, 0, 0) and q = (0.5, 0.5, 0) in the reciprocal axes of the cell that is given, where a distortion would double the primitive cell, the phonons are merely interpolated, so an instability there could be missed.", "A transition temperature of zero means that none was found down to 0.1 K.", "The remaining notes are on the crystal's structure and ground state.", "A real form can lie above another if it is made at high pressure or temperature. DFT can also misrank two forms, as r²SCAN puts rutile above anatase, and hcp Co above bcc."], "caution": "The crystal's structure or ground state is in some doubt; see the notes after the results.", "values": {"electron_phonon_coupling_lambda": 0.18, "lambda_by_the_element_that_moves": {"Sc": 0.1, "Al": 0.08}, "three_lowest_branches_share_of_lambda_percent": 76, "most_strongly_coupled_share_of_the_zone_that_gives_half_of_lambda_percent": 31, "superconducting_temperature_K": 0.0, "superconducting_temperature_at_other_mu_star_K": {"0.10": 0, "0.16": 0}, "superconducting_temperature_anisotropic_K": 0.0, "sommerfeld_coefficient_with_phonon_enhancement_mJ_per_K2_per_mol_of_formula_units": 2.0, "states_of_both_spins_at_fermi_level_per_eV_per_atom": 0.36, "plasma_energy_eV": 3.7, "root_mean_square_fermi_speed_1e6_m_per_s": 0.52, "coupling_weighted_logarithmic_mean_phonon_energy_meV": 19, "coupling_weighted_root_mean_square_phonon_energy_meV": 24, "lambda_times_mean_square_phonon_energy_meV2": 97, "phonon_energy_below_which_half_of_lambda_lies_meV": 20, "highest_phonon_energy_meV": 44}, "structure": {"cell": {"a": 3.37}, "sites": [["Sc", "1a", 0, 0, 0], ["Al", "1b", 0.5, 0.5, 0.5]], "relaxed_in": "r²SCAN", "starting_structure": "a calculated one from the Materials Project"}, "ground_state": {"method": "r²SCAN", "program": "dft", "energy_above_hull_meV_per_atom": 6, "magnetic_order": "none"}, "notes_on_the_results": {"notes": ["The remaining notes are on the crystal's structure and ground state.", "The crystal lies 6 meV per atom above another structure of this formula, one from OQMD in space group Pbam."]}, "run_times": {"this_property": ["r²SCAN single point (2 atoms, 256 k-points): 2 s on 4 vCPUs (AMD EPYC 9R45).", "r²SCAN relaxation, 2 runs (2 atoms, 2 steps): 4 s (2,916 k-points) and 5 s (5,488 k-points) on 4 vCPUs (Intel Xeon 6975P-C).", "r²SCAN DFPT electron–phonon coupling with its ground state, Boltzmann resistivity and Eliashberg equations (2 atoms, 1,458 k-points, 54-point q-mesh, 35,152-point fine k- and q-mesh): 5.0 min on 16 vCPUs (AMD EPYC).", "Together these used 81 vCPU-minutes."]}}